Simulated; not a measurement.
{"what": "Modifying a surface, as before an etch: added HF, on bare α-MoO₃(010)", "coverage": "1 HF molecule in the cell, which is 0.8 per nm², or 1/9 for each (1×1) cell of the unreconstructed face", "series": "The coverage changes, through 1, 2, 4, 7, 9 and 14 in the cell.", "method": "Plane-wave PAW DFT in our DFT code, with a smooth cutoff centred on 570 eV, a Γ-centred 2×2 mesh, a dipole correction, and Gaussian smearing of 0.02 eV, extrapolated to zero. Slabs and gases were relaxed in r²SCAN+rVV10. RPBE, rev-vdW-DF2 and HSE06 are single points on the r²SCAN+rVV10 structures and lattice, and of those only rev-vdW-DF2 has dispersion. The cell keeps the untreated lattice, so a modified layer can be strained. Energies have no zero-point, thermal or spin–orbit terms, and none is a barrier. Each slab's energy had a search for lower electronic states, spin-polarised ones included (a lighter one in HSE06). Each gas is the lowest of a few shapes, in each functional's own lowest spin, which needn't be the measured ground state.", "starting_surface": "Mo₁₈O₅₄, over 129.2 Å². The slab was cut from the bulk crystal, with one double layer of octahedra, of which the lower Mo and two in three of their O are held. The face's indices are those of the setting Pbnm. The slab is one sheet, which is too thin for a step that removes Mo.", "search": "Basin hopping with short anneals, on the learned potentials PET-MAD-XS and PET-MAD-S (1.6), which have no spin, tried 4,039 structures, with the added atoms on the surface, in its bonds and beneath it. The lowest structures with other added elements were also tried here, first on a learned potential. The surface's own atoms could move, but none was added or lost. A structure didn't count if a molecule had come off (but for a hydride that hydrogen bonds hold), if two like added atoms had bonded, if one lay among the held atoms, or if it stood over 6 Å above the starting top. DFT calculated 16 of them and relaxed 10, with PET-MAD-S choosing the optimiser's steps. The lowest in this cell needn't be the real surface's form, nor one that it can reach.", "known_errors": "This surface's values haven't been checked against measurements. On elemental metals, r²SCAN+rVV10 overbound 14 measured adatoms by a mean 12% of their bonds (0.41 eV), and RPBE erred by 5%. Against nine measured enthalpies of reactions among main-group gases, the bare electronic energies were off by a mean 2% (0.16 eV) in r²SCAN+rVV10, 8% in RPBE, 5% in rev-vdW-DF2 and 2% in HSE06. Against four of tungsten's fluorides, which also lack spin–orbit coupling, r²SCAN+rVV10 overbound by a mean 7% (0.9 eV). Removal energies haven't been checked against measurements, and aren't etch rates. They can jump by several eV between coverages, with how well the hole heals. Of about 1,600 whose remaining atoms another calculation also reached, a fifth were over 10% lower with the rest in its lowest known form. RPBE's removal energies can be far below the others'. In one test each on Si, TiN and HfO₂, relaxing the slabs in RPBE at its own volume raised them by 1, 5 and 19% (up to 0.65 eV), which closed under a fifth of that difference. A second search, twice as hard and from another seed, ended over 0.05 eV a cell above or below the first in 3 of 78 plain overlayers, and in 33 of 76 rebuilt layers. Those 33 differed by a median 3% of the mean reaction energy (0.04 eV), and four by over 10%. On the same structures and one k-point, VASP differed from our DFT code by a mean 0.7% in both 173 reaction energies (0.01 eV) and 100 removal energies (0.03 eV).", "lowest_structure_in_r²SCAN+rVV10": "The added atoms lie on the surface, and break none of its back bonds. Still whole: 1 of the 1 HF.", "reaction_energies_eV (negative is downhill)": [{"reaction": "HF(g) → HF(surface, split or whole)", "mean_from_the_starting_surface": {"r²SCAN+rVV10": -0.31, "RPBE": 0.14, "rev-vdW-DF2": -0.19, "HSE06": -0.06}, "methods_on_its_sign": "they disagree, though the two with dispersion agree"}], "the_modified_layer": {"about": "All in r²SCAN+rVV10, as means over each group. For the surface's own atoms, two numbers are the values before and after the modification. Bonds are judged by distance. A back bond joins two of the starting surface's atoms, other than H and terminal groups, and counts as broken once it's 25% longer or another atom has gone into it. ICOHP (more negative for a stronger covalent bond, and not a bond energy) and the bond order ICOBI come from our DFT code's own, still provisional projection, and compare only between bonds of the same elements. Bader's charges are left out where their basins are in doubt. Löwdin's depend on the projection, and show only trends.", "added_atoms": [{"atoms": "1 F, bonded to 1 H", "height_over_those_Å": -0.16, "Bader_charge_e": -0.75, "Löwdin_charge_e": -0.46, "F–H": {"length_Å": 0.932, "ICOHP_eV": -9.38, "ICOBI": 0.68}}, {"atoms": "1 H, bonded to 1 F", "height_over_those_Å": 0.16, "Bader_charge_e": 0.73, "Löwdin_charge_e": 0.49, "H–F": {"length_Å": 0.932, "ICOHP_eV": -9.38, "ICOBI": 0.68}}], "lowest_and_highest_added_atom_over_the_starting_top_Å": [0.56, 0.72], "mean_distance_to_the_nearest_like_added_atom_Å": {"F": 11.04, "H": 11.04}, "broken_back_bonds_in_the_cell": 0, "held_by_hydrogen_bonds_alone": {"HF": 1}}, "levels_eV": {"about": "The edges are the highest filled and lowest empty levels on the mesh, from the vacuum over the top face. The whole slab's are often states of its untreated back, so the upper half's take only levels with a third or more of their weight above about the starting slab's middle, and can jump by 1 eV or more as a level crosses that share. They are a thin slab's, which may be surface states, and aren't the bulk's ionisation energy or electron affinity.", "edges": {"r²SCAN+rVV10": {"before": {"whole_slab": [-8.9, -6.58], "upper_half": [-8.9, -6.58]}, "after": {"whole_slab": [-8.88, -6.55], "upper_half": [-8.88, -6.55]}}, "HSE06": {"before": {"whole_slab": [-9.62, -6.35], "upper_half": [-9.62, -6.35]}, "after": {"whole_slab": [-9.6, -6.32], "upper_half": [-9.6, -6.32]}}}, "rise_of_the_vacuum_level_over_the_held_atoms'_potential": {"r²SCAN+rVV10": -0.02, "RPBE": -0.02, "rev-vdW-DF2": -0.02, "HSE06": -0.02}}, "other_structures": {"others_that_r²SCAN+rVV10_relaxed_to_within_0.01_to_0.2_eV_a_cell": 5, "some_with_other_sites_or_bonds (which needn't be the next lowest)": [{"r²SCAN+rVV10_energy_above_this_one_eV_a_cell": 0.12, "added_atoms": "1 F bonded to 1 H; 1 H bonded to 1 F. Broken bonds of the surface's own: 1."}]}, "structure": {"about": "Relaxed in r²SCAN+rVV10, in Cartesian Å, and without its 36 deepest atoms.", "cell": [[11.036, 0.0, 0.0], [0.0, 11.71, 0.0], [0.0, 0.0, 26.0]], "added": ["H 7.12 2.69 8.94", "F 6.45 2.06 8.78"], "others": ["O 4.54 4.10 8.24", "O 8.25 4.01 8.23", "O 4.52 0.10 8.23", "O 0.91 4.03 8.22", "O 0.91 7.94 8.22", "O 8.38 0.09 8.22", "O 8.27 7.94 8.22", "O 4.60 7.92 8.22", "O 0.91 0.13 8.21", "Mo 4.59 0.30 6.58", "Mo 4.58 4.20 6.58", "Mo 8.28 0.29 6.57", "Mo 0.91 4.19 6.57", "Mo 0.92 8.10 6.56", "Mo 4.59 8.09 6.56", "Mo 8.27 8.10 6.56", "Mo 8.27 4.19 6.56", "Mo 0.92 0.29 6.55", "O 4.58 2.04 6.37", "O 8.29 2.02 6.35", "O 8.27 5.92 6.35", "O 0.91 5.93 6.34", "O 4.59 9.83 6.34", "O 0.91 2.03 6.34", "O 0.92 9.83 6.34", "O 8.27 9.83 6.33", "O 4.60 5.93 6.30", "O 6.43 11.71 6.06", "O 6.43 3.89 6.04", "O 10.11 3.90 6.03", "O 10.11 7.80 6.03", "O 2.75 7.80 6.03", "O 2.75 3.90 6.03", "O 6.44 7.80 6.02", "O 2.75 11.71 6.01", "O 10.12 11.70 6.00"]}, "beyond_DFT": {"method": "The RPA is exact exchange and the random-phase approximation's correlation on PBEsol's orbitals, in our DFT code, as single points without spin on the r²SCAN+rVV10 structures, and rSE adds renormalised single excitations. The slabs have one shifted k-point, or 2×2 where that needed a large correction, and 10 Å or more of vacuum, and the response a cutoff of 200 eV, with our DFT code's own corrections for the mesh and that cutoff. A 2×2 mesh moved three such energies by at most 2%, and six with large corrections by 1 to 22% (about 0.02 eV at most). 400 eV moved three on Si(100) by about 1%. These values haven't been checked against measurements.", "k_mesh": "1×1", "reaction": "HF(g) → HF(surface, split or whole)", "mean_from_the_starting_surface_eV": {"RPA": -0.16, "RPA+rSE": -0.29}, "doubts": ["rSE may overbind on a metal with an empty d shell: against 13 measured adsorptions on TiO₂ it did so by a mean 29% (0.23 eV), where the plain RPA erred by 8%."]}, "run_times": ["r²SCAN+rVV10 relaxation of the starting surface in our DFT code, with other functionals' single points (72 atoms): 564 s on 16 vCPUs (AMD EPYC).", "r²SCAN+rVV10 relaxations of a gas in our DFT code, with other functionals' single points (2 atoms): 1,851 s on 8 vCPUs (AMD EPYC).", "relaxations with the treatment undone, on the learned potential PET-MAD-S (1.6): 26 s on 16 vCPUs (Intel Xeon 6975P-C).", "HSE06 single points in our DFT code, from r²SCAN+rVV10's states (72 atoms): 723 s on 32 vCPUs (AMD EPYC 9755).", "basin hopping on the learned potentials PET-MAD-XS and PET-MAD-S (1.6), 2 runs (74 atoms): 811 to 1,117 s each on 16 vCPUs (AMD EPYC).", "r²SCAN+rVV10 relaxations of a coverage's candidates in our DFT code, with other functionals' single points (74 atoms): 3,100 s on 16 vCPUs (Intel Xeon).", "relaxations with a learned potential, and not DFT, 3 runs (74 atoms): 1 to 2 s each on one shared H100.", "a look for atoms to remove, on the learned potential PET-MAD-S (1.6): 1 s on 16 vCPUs (AMD EPYC).", "HSE06 single points in our DFT code, from r²SCAN+rVV10's states (74 atoms): 37 s on one H100.", "the RPA on PBEsol's orbitals, in our DFT code, 2 runs (72 to 74 atoms): 44 to 46 s each on one H100.", "the RPA on PBEsol's orbitals, in our DFT code (2 atoms): 10 s on one H200."]}